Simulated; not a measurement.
{"formula": "BaSr3F8", "space_group": "Pm-3m", "property": "point defect", "of": {"defect": "La on Sr's site"}, "method": {"name": "HSE06 supercell at one k-point, with the atoms held where r²SCAN left them after a search in PBEsol, and corrected for its size", "program": "VASP 6.6.1, with our DFT code for the band gap and the permittivities, and pydefect 0.10.1 for the correction"}, "notes": ["Charges from +1 to −1 were calculated, in a supercell of 48 atoms whose images lie 10.2 Å apart. There, at one mean-value k-point, away from Γ, VASP relaxed eleven defect structures with PBEsol, and then, with r²SCAN, the best at each charge that the defect held. A relaxation stops, often at its first step in the second functional, once it is predicted to gain under 4 meV more in the first or 8 meV in the second, and that gain is counted. One that runs out of steps may have up to 50 meV left. The size correction (after Kumagai and Oba) uses a static permittivity of 7.0.", "Where La has a partly filled d or f shell, its levels are less sure, since its structures and spins come from semilocal functionals, and a hybrid too can misplace such a shell.", "Only the nearest neighbours are listed, so longer bonds may be left out.", "The remaining notes are on the crystal's structure and ground state.", "The gap of a halide in r²SCAN is typically 25 to 35% too narrow, by our tests."], "caution": "Some of these results are doubtful; see the notes after them.", "values": {"host_band_gap_eV": 8.62, "stable_charges": null, "transition_levels": [{"charges": "+1/0", "above_valence_band_eV": null, "below_conduction_band_eV": null}]}, "structure": {"cell": {"a": 5.894}, "sites": [["Ba", "1a", 0, 0, 0], ["Sr", "3c", 0, 0.5, 0.5], ["F", "8g", 0.2574, 0.2574, 0.2574]], "relaxed_in": "r²SCAN", "starting_structure": "a calculated one from the Alexandria database"}, "ground_state": {"method": "r²SCAN", "program": "our DFT code", "energy_above_hull_meV_per_atom": 14, "magnetic_order": "none"}, "notes_on_the_results": {"notes": ["VASP then ran HSE06 on two of the defect's structures and on the perfect cell, with the atoms held. Those are the states that were stable in r²SCAN or might become so, with any other spin that lay lowest in PBEsol but that neither of the two could hold, and the hybrid hasn't tested any other charge. The valence-band top is the perfect cell's highest level, moved by r²SCAN's step from its k-point to the true top, and the gap of 8.6 eV is HSE06's by our DFT code.", "The study in r²SCAN has these doubts. At a charge of 0 the electron settles on La, whose empty 4f levels r²SCAN puts too low, so that charge's energy and levels aren't settled. The hybrid ran only on its structures, so a level beside a charge of 0 isn't settled here either.", "As the Fermi level rises through the gap, the defect's charge seems to go from +1 to 0. (+1/0) isn't settled: at a charge of 0, the study in r²SCAN, with self-interaction taken out, traps its electron, and the hybrid binds it less than that study does, and by under 0.6 eV if at all, on a structure from that study. It isn't known whether the defect can turn negative.", "Counting from the valence-band top, the study from r²SCAN's energies, in the same gap, has (+1/0) at 6.14 eV. That study's energy at a charge of 0 isn't plain r²SCAN's, whose self-interaction tends to spread a carrier. The trapped electron's energy is taken from its orbital, as calculated in the same structure without that carrier. Not all of that study's levels are settled.", "At a charge of +1, it has 8 F at 2.45 Å, where Sr had 8 F at 2.53 Å.", "With self-interaction taken out, the study in r²SCAN traps an electron 2.48 eV from the conduction-band bottom, at a charge of 0. Methods can differ by half an eV or more on such a carrier, even on one structure.", "These further numbers aren't settled. A state at a charge of 0 isn't counted, since a carrier is bound less than in r²SCAN with its self-interaction taken out. If it is counted, then by HSE06's own states, at +1 and 0, (+1/0) lies 0.19 eV below the conduction-band bottom.", "No starting structure put a second electron into the first one's distortion, so a state with two may lie lower than any here, which would deepen its level or add one.", "HSE06 often makes so wide a gap too narrow, by a few tenths of an eV or, in the widest, by over 2 eV, so levels may lie further from one edge or both than is given, and one just inside the true gap may be missed."], "on_the_method": {"known_error": "Twenty donors' levels were 0.13 eV from measured ones on average, but the eight deeper than 0.1 eV were 0.3 off and the worst 1.2."}}, "run_times": {"this_property": ["Our DFT code, r²SCAN single point (12 atoms, 54 k-points): 6 s on 4 vCPUs (AMD EPYC).", "Our DFT code, HSE06 single point (12 atoms, 32 k-points): 12 s on 16 vCPUs (AMD EPYC).", "Our DFT code, r²SCAN single point with band energies (12 atoms, 5×5×5 k-mesh, bands at 4 k-points): 7 s on 4 vCPUs (AMD EPYC).", "Our DFT code, r²SCAN DFPT Γ-point phonons, permittivity and Born charges with their ground state (12 atoms, 54 k-points, further k-points of its own for the field's response): 15 s on 16 vCPUs (AMD EPYC).", "pydefect, finite-size charge corrections, 18 runs: 2 to 3 s each on 4 vCPUs (AMD EPYC), summing to 46 s.", "Its runs, timed or not, include those on the perfect crystal, and the semilocal search for the defect's structures."]}}